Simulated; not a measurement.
{"formula": "Na10CaSn12", "space_group": "I-43m", "property": "spin–orbit splittings at the band edges", "method": {"name": "r²SCAN with spin–orbit coupling", "program": "dft", "known_error": "In our tests on 11 semiconductors with no atom heavier than tellurium, r²SCAN's split-off energies were typically 5% under the measured ones (in Carrier and Wei, arXiv:cond-mat/0403409), while its gaps are usually too narrow, and its spin splittings have had only one test against measurement (Sakano et al., arXiv:1205.3005)."}, "notes": ["The bands, and so the gap, were made self-consistent with spin–orbit coupling, with no atom moved.", "Coordinates of k are in the reciprocal axes of the conventional cell."], "values": {"r²SCAN_gap_without_the_coupling_eV": 0.95, "r²SCAN_gap_with_the_coupling_eV": 0.93, "valence_top_at": "near k = (0.46, 0.46, 0)", "conduction_bottom_at": "near k = (0.5, 0.5, 0.17)", "valence_spin_splitting_meV": 5, "valence_spin_splitting_coefficient_α_eV_Å": 0.17, "conduction_spin_splitting_meV": 0}, "structure": {"cell": {"a": 11.211}, "sites": [["Na", "8c", 0.1937, 0.1937, 0.1937], ["Na", "12d", 0.25, 0.5, 0], ["Ca", "2a", 0, 0, 0], ["Sn", "24g", 0.091, 0.091, 0.7212]], "relaxed_in": "r²SCAN", "starting_structure": "a measured one from the Crystallography Open Database"}, "ground_state": {"method": "r²SCAN", "program": "dft", "energy_above_hull_meV_per_atom": 0, "magnetic_order": "none"}, "notes_on_the_results": {"notes": ["Without the coupling, neither edge is a threefold level that lies clear of the other bands, so no split-off energy is given.", "Spins at the valence edge: the band's two branches lie 5.3 meV apart. The edge lies 0.033 Å⁻¹ from N, where time reversal makes them meet, and under 1 meV higher than the band there. Near N they part by 2αk, with a linear coefficient α of 0.17 eV Å along [1 −1 0], 0.08 along [1 1 0], and next to nothing at right angles to both. The edge's offset is partly in a direction with less splitting, and parts the levels only as 0.015 Å⁻¹ would at the largest α. The spins turn the opposite way to k as k goes round the point, in Dresselhaus's pattern. Their component along any one axis makes up at most 84% of their squared length, with each direction of k weighted by its splitting squared. The points that are equivalent to it, or nearly, have other axes, and over them all the share is 33%. Rashba's pattern makes up 13% of the spins' squared length, with the same weights.", "Spins at the conduction edge: the band's two branches lie within 1 meV of each other. The edge lies 0.093 Å⁻¹ from N, where time reversal makes them meet, and 21 meV lower than the band there. That is more than the splitting, so the edge has been moved by something else, and no linear coefficient describes it. Close to N the band's branches part by 2αk, with α of 0.10 eV Å along [1 1 0], under 0.05 along [1 −1 0], and next to nothing at right angles to both, which doesn't count as the edge's.", "The remaining notes are on the crystal's structure and ground state.", "At its size, the gap in r²SCAN is typically 20 to 40% too narrow, by our tests, and can be under half the real one."]}, "run_times": {"this_property": ["r²SCAN+SOC single point with band energies (23 atoms, 3×3×3 k-mesh, with a search for the band edges over many further k-points): 96 s on 16 vCPUs (AMD EPYC)."]}}